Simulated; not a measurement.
{"material": "amorphous Sc₀.₈Er₀.₂O₁.₅ on Si", "family": "amorphous insulators on silicon, germanium and other cubic channels", "design": {"channel": "Si", "host": "Sc", "guest": "Er", "share": 0.2, "nitrogen": 0}, "what": "one periodic stack of amorphous Sc₀.₈Er₀.₂O₁.₅ and Si(001), with two interfaces", "formula": "Er9Sc37O85Si88", "method": "A stack is periodic, with two abrupt interfaces on Si(001), and has no native oxide, interlayer, hydrogen or fixed charge. The insulator has just enough extra anions to take the electrons of the faces' cut bonds. The insulator was melted and quenched between the faces by the learned potential PET-MAD, with every mass set to 25 u, under restraints that keep the channel whole, its back bonds free of anions, the anions apart and the film unpolarised. Then r²SCAN relaxed it for up to about eight steps at one k-point, with the channel's inner planes held, and lined up the two sides by the potentials at their atoms. The insulator's edges are medians over 6 cells of the glass alone, which PET-MAD quenched and r²SCAN relaxed. They are from PBE0 with 1/ε∞ of exact exchange, in one snapshot of PET-MAD's zero-point and 300 K vibrations. The channel's edges are HSE06's at r²SCAN's lattice, with the valence edge raised as spin–orbit coupling raises r²SCAN's. The code is our DFT code, but for the channel's lattice and spin–orbit shift and the glass's ε∞, which are VASP's.", "check_against_measurements": {"summary": "This method failed its check, against internal photoemission from one group on 12 channels and photoemission from seven groups on silicon. Between channels, a change in the insulator's conduction edge over the channel's valence edge was 0.68 eV off (root mean square), where 0.5 was allowed and predicting no change gives 0.70. A change of insulator was 0.69 eV off for electrons, against 0.64, and 0.87 for holes, against 0.92. Without silica, both were about twice as far off as predicting no change. Against internal photoemission, the conduction edges of insulators other than silica lay 0.5 eV too low on silicon, on average, and 0.5 eV too high on germanium. Barriers for holes were 0.7 eV too high on average, and Al₂O₃'s and HfO₂'s on silicon 0.9 to 2.3 eV too high. Nine of the alloy channels weren't compared, SiGe among them. The channel's gap, which the barrier for electrons subtracts, is unchecked, as are the density, the permittivity and the bonds.", "properties": {}}, "known_limit": "Where our DFT code holds a lanthanide's 4f shell in the core, it uses pslibrary's PAW files with an added f projector. That projector was set by agreement with VASP, so a repeat in VASP isn't wholly independent.", "caveats": ["The potential feels no long-range field, and it sets where the ions near the interface end up, and so the interface's dipole. Melting eight pairs again in r²SCAN moved their mean barriers by up to 0.7 eV, and the standard errors leave that out.", "A stack has a gap if r²SCAN gives it over 0.3 eV at its one k-point. The others are averaged in, and the mean is unsound if they are the majority.", "The learned potential treated Er as Y. DFT has Er with its 4f shell in the core, so the edges leave out any 4f levels.", "By our own rule, a cell is partly crystallised if its cations' strongest Bragg peak is over half a perfect crystal's. Glassy ones have 0.15 to 0.4 of it, and some lie between.", "The hybrid's gaps of these glasses can miss those of real films by about 2 eV either way. Silica's is 9.9 eV against a measured 8.9 (Afanas'ev and Stesmans, 2000)."], "against_photoemission": "This very pair wasn't compared. In the check's Sc₂O₃ on Si, the insulator's conduction edge over the channel's valence edge is 0.33 eV below one group's measured value, and the barrier for holes is 0.51 eV above what follows from that group's gap of the insulator. This design may miss by another amount.", "this_stack": {"electron_barrier_ev": 1.29, "hole_barrier_ev": 3.551, "r2scan_gap_at_one_k_point_ev": 1.235}, "mean_of_all_stacks": {"electron_barrier_ev": 1.636, "hole_barrier_ev": 3.205, "percent_with_a_gap": 100.0}, "partly_crystallised": false, "strongest_bragg_peak_of_the_cations": 0.292, "mean_atom_of_the_channel_faces": {"bonds_to_insulator_anions": 2.0, "bonds_to_insulator_cations": 0.0, "bonds_along_the_face": 0.0, "share_with_under_four_bonds": 0.0}, "largest_force_left_ev_angstrom": 0.144, "quench_ps": 13.8, "structure_from_learned_potential": {"lattice_angstrom": [[10.88, 0.0, 0.0], [0.0, 10.88, 0.0], [0.0, 0.0, 30.232]], "sites_fractional": [["Si", 0.0364, 0.0406, 0.4543], ["Si", 0.2569, 0.2368, 0.4506], ["Si", 0.9867, 0.4743, 0.4464], ["Si", 0.2704, 0.7793, 0.4516], ["Si", 0.4773, 0.9852, 0.4467], ["Si", 0.7794, 0.2668, 0.4516], ["Si", 0.5498, 0.5096, 0.4598], ["Si", 0.7482, 0.7276, 0.452], ["Si", 0.1335, 0.3679, 0.405], ["Si", 0.3764, 0.1237, 0.4007], ["Si", 0.1261, 0.8826, 0.4071], ["Si", 0.383, 0.6172, 0.4145], ["Si", 0.6327, 0.3718, 0.4071], ["Si", 0.886, 0.1278, 0.4067], ["Si", 0.6324, 0.8733, 0.4089], ["Si", 0.8803, 0.6219, 0.4036], ["Si", 0.0037, 0.2516, 0.3593], ["Si", 0.2481, 0.0002, 0.3585], ["Si", 0.0028, 0.7536, 0.3611], ["Si", 0.2557, 0.5031, 0.363], ["Si", 0.504, 0.2531, 0.3603], ["Si", 0.7534, 0.0007, 0.3625], ["Si", 0.5016, 0.7473, 0.3637], ["Si", 0.751, 0.4992, 0.3597], ["Si", 0.125, 0.125, 0.3149], ["Si", 0.375, 0.375, 0.3149], ["Si", 0.125, 0.625, 0.3149], ["Si", 0.375, 0.875, 0.3149], ["Si", 0.625, 0.125, 0.3149], ["Si", 0.875, 0.375, 0.3149], ["Si", 0.625, 0.625, 0.3149], ["Si", 0.875, 0.875, 0.3149], ["Si", 0.0, 0.0, 0.2699], ["Si", 0.25, 0.25, 0.2699], ["Si", 0.0, 0.5, 0.2699], ["Si", 0.25, 0.75, 0.2699], ["Si", 0.5, 0.0, 0.2699], ["Si", 0.75, 0.25, 0.2699], ["Si", 0.5, 0.5, 0.2699], ["Si", 0.75, 0.75, 0.2699], ["Si", 0.125, 0.375, 0.2249], ["Si", 0.375, 0.125, 0.2249], ["Si", 0.125, 0.875, 0.2249], ["Si", 0.375, 0.625, 0.2249], ["Si", 0.625, 0.375, 0.2249], ["Si", 0.875, 0.125, 0.2249], ["Si", 0.625, 0.875, 0.2249], ["Si", 0.875, 0.625, 0.2249], ["Si", 0.0, 0.25, 0.1799], ["Si", 0.25, 0.0, 0.1799], ["Si", 0.0, 0.75, 0.1799], ["Si", 0.25, 0.5, 0.1799], ["Si", 0.5, 0.25, 0.1799], ["Si", 0.75, 0.0, 0.1799], ["Si", 0.5, 0.75, 0.1799], ["Si", 0.75, 0.5, 0.1799], ["Si", 0.125, 0.125, 0.135], ["Si", 0.375, 0.375, 0.135], ["Si", 0.125, 0.625, 0.135], ["Si", 0.375, 0.875, 0.135], ["Si", 0.625, 0.125, 0.135], ["Si", 0.875, 0.375, 0.135], ["Si", 0.625, 0.625, 0.135], ["Si", 0.875, 0.875, 0.135], ["Si", 0.008, 0.9932, 0.0901], ["Si", 0.2495, 0.2502, 0.087], ["Si", 0.0014, 0.5017, 0.0882], ["Si", 0.2497, 0.7501, 0.0875], ["Si", 0.4989, 0.0029, 0.0868], ["Si", 0.7483, 0.2469, 0.0921], ["Si", 0.5002, 0.5044, 0.0905], ["Si", 0.747, 0.7495, 0.0878], ["Si", 0.129, 0.3819, 0.0406], ["Si", 0.3712, 0.1249, 0.0389], ["Si", 0.1231, 0.8695, 0.0394], ["Si", 0.385, 0.6322, 0.0423], ["Si", 0.6229, 0.3726, 0.0492], ["Si", 0.8781, 0.1207, 0.0502], ["Si", 0.6283, 0.8801, 0.0403], ["Si", 0.8708, 0.6215, 0.0428], ["Si", 0.9713, 0.2665, 0.0057], ["Si", 0.2578, 0.9842, 0.9913], ["Si", 0.9788, 0.7535, 0.9947], ["Si", 0.2863, 0.4874, 0.9973], ["Si", 0.4898, 0.2734, 0.9994], ["Si", 0.7904, 0.9795, 0.0004], ["Si", 0.4797, 0.784, 0.9935], ["Si", 0.7612, 0.471, 0.0017], ["O", 0.9403, 0.3304, 0.7024], ["O", 0.0171, 0.8602, 0.8517], ["O", 0.3765, 0.8119, 0.7995], ["Sc", 0.4195, 0.7256, 0.5878], ["O", 0.9979, 0.3258, 0.797], ["Sc", 0.9607, 0.3817, 0.8617], ["O", 0.9848, 0.5998, 0.7353], ["O", 0.901, 0.8344, 0.7576], ["Sc", 0.5566, 0.7323, 0.7037], ["O", 0.4428, 0.1151, 0.7866], ["Sc", 0.6917, 0.9026, 0.6103], ["O", 0.4901, 0.6378, 0.6391], ["O", 0.2399, 0.7508, 0.8954], ["O", 0.2553, 0.8157, 0.5988], ["O", 0.5316, 0.2602, 0.8574], ["O", 0.5579, 0.4434, 0.5089], ["O", 0.0718, 0.3286, 0.6329], ["Sc", 0.8557, 0.1654, 0.9124], ["O", 0.7156, 0.8275, 0.8507], ["Sc", 0.1937, 0.5807, 0.5262], ["Sc", 0.8437, 0.0915, 0.5453], ["Sc", 0.0395, 0.4854, 0.6859], ["Sc", 0.1128, 0.1651, 0.8098], ["Sc", 0.6485, 0.0193, 0.7091], ["O", 0.2446, 0.31, 0.8088], ["O", 0.2699, 0.5542, 0.9488], ["O", 0.3896, 0.6389, 0.7175], ["O", 0.5129, 0.9018, 0.7298], ["Er", 0.6179, 0.4703, 0.7491], ["Sc", 0.9931, 0.9777, 0.6293], ["O", 0.9821, 0.01, 0.5036], ["Sc", 0.6276, 0.3776, 0.9134], ["O", 0.0626, 0.6096, 0.5706], ["O", 0.3811, 0.3742, 0.6159], ["O", 0.8624, 0.2606, 0.5753], ["Sc", 0.7453, 0.5627, 0.6291], ["O", 0.8792, 0.8653, 0.9827], ["O", 0.694, 0.0252, 0.7774], ["O", 0.7486, 0.7329, 0.5965], ["O", 0.0917, 0.0858, 0.5893], ["O", 0.033, 0.5495, 0.8413], ["Sc", 0.1482, 0.2314, 0.9196], ["O", 0.3068, 0.5582, 0.8508], ["O", 0.5229, 0.7537, 0.9421], ["O", 0.1918, 0.6019, 0.6633], ["O", 0.7541, 0.0427, 0.953], ["O", 0.5772, 0.6672, 0.7703], ["Sc", 0.5183, 0.073, 0.5519], ["Sc", 0.1236, 0.5935, 0.905], ["O", 0.9606, 0.0854, 0.7781], ["O", 0.02, 0.1859, 0.8728], ["O", 0.4491, 0.437, 0.787], ["O", 0.8789, 0.3776, 0.4629], ["O", 0.8008, 0.3281, 0.8897], ["Sc", 0.3843, 0.6272, 0.7902], ["O", 0.5468, 0.255, 0.569], ["O", 0.1989, 0.3812, 0.554], ["O", 0.5104, 0.9803, 0.8646], ["Sc", 0.2222, 0.2342, 0.5993], ["O", 0.2882, 0.8935, 0.6973], ["O", 0.1585, 0.1274, 0.4697], ["Sc", 0.1243, 0.2246, 0.6931], ["Er", 0.0378, 0.7177, 0.7986], ["O", 0.085, 0.4054, 0.9099], ["Er", 0.3626, 0.2746, 0.7496], ["O", 0.3377, 0.3072, 0.4871], ["O", 0.2047, 0.0245, 0.9421], ["O", 0.2029, 0.7556, 0.4998], ["O", 0.6926, 0.5026, 0.9565], ["Sc", 0.1386, 0.4499, 0.787], ["O", 0.6908, 0.0021, 0.553], ["O", 0.5677, 0.2478, 0.955], ["O", 0.3088, 0.2492, 0.8918], ["Sc", 0.8704, 0.7206, 0.7031], ["Sc", 0.5348, 0.2813, 0.6399], ["Er", 0.8549, 0.9493, 0.8208], ["Sc", 0.3999, 0.3901, 0.5445], ["O", 0.757, 0.1724, 0.6996], ["O", 0.8149, 0.5126, 0.5634], ["O", 0.0006, 0.1883, 0.9609], ["O", 0.3747, 0.8832, 0.465], ["O", 0.0231, 0.8289, 0.6751], ["O", 0.8247, 0.7599, 0.4961], ["Sc", 0.3929, 0.6376, 0.9065], ["Sc", 0.8566, 0.2267, 0.6487], ["O", 0.3788, 0.3721, 0.9872], ["O", 0.9257, 0.5944, 0.6475], ["O", 0.7463, 0.2194, 0.5015], ["O", 0.331, 0.0798, 0.5728], ["O", 0.0269, 0.6863, 0.9505], ["Sc", 0.3159, 0.9584, 0.7629], ["Sc", 0.8626, 0.236, 0.7519], ["O", 0.2747, 0.1733, 0.6602], ["O", 0.4877, 0.3804, 0.6984], ["O", 0.1502, 0.8566, 0.7627], ["O", 0.2309, 0.0321, 0.8377], ["Er", 0.1695, 0.949, 0.5454], ["O", 0.5397, 0.0975, 0.6567], ["Sc", 0.8826, 0.6973, 0.5526], ["O", 0.3677, 0.5815, 0.5488], ["Er", 0.5687, 0.864, 0.8015], ["O", 0.8324, 0.0462, 0.6167], ["O", 0.0001, 0.0913, 0.6823], ["O", 0.5056, 0.8913, 0.5964], ["Er", 0.6453, 0.9132, 0.9076], ["O", 0.7078, 0.6062, 0.6957], ["O", 0.3701, 0.8846, 0.9842], ["Sc", 0.1671, 0.9096, 0.8845], ["Sc", 0.2221, 0.7284, 0.7153], ["Sc", 0.0971, 0.7202, 0.6216], ["O", 0.5028, 0.4953, 0.892], ["O", 0.7107, 0.8614, 0.6791], ["Sc", 0.7048, 0.3532, 0.5527], ["O", 0.1948, 0.1191, 0.7473], ["O", 0.8653, 0.3643, 0.9903], ["O", 0.5129, 0.0637, 0.4891], ["O", 0.1918, 0.3879, 0.7216], ["Er", 0.0016, 0.4109, 0.5689], ["Sc", 0.3931, 0.1166, 0.8552], ["Sc", 0.6437, 0.1706, 0.8186], ["O", 0.0459, 0.5177, 0.4928], ["O", 0.0028, 0.8434, 0.5803], ["Er", 0.3669, 0.9936, 0.6426], ["O", 0.204, 0.6194, 0.7717], ["Sc", 0.3883, 0.3907, 0.8537], ["Sc", 0.0306, 0.9626, 0.7319], ["O", 0.7611, 0.0821, 0.8643], ["Sc", 0.3696, 0.5112, 0.6661], ["O", 0.6388, 0.6296, 0.4646], ["O", 0.7147, 0.3117, 0.7812], ["O", 0.6982, 0.3741, 0.6282]]}, "structure_after_r2scan": {"lattice_angstrom": [[10.88, 0.0, 0.0], [0.0, 10.88, 0.0], [0.0, 0.0, 30.232]], "sites_fractional": [["Si", 0.0317, 0.0383, 0.4539], ["Si", 0.2517, 0.2334, 0.4506], ["Si", 0.9817, 0.4721, 0.4464], ["Si", 0.2673, 0.7802, 0.4525], ["Si", 0.4747, 0.9829, 0.446], ["Si", 0.7758, 0.2662, 0.4511], ["Si", 0.5444, 0.5104, 0.4594], ["Si", 0.7434, 0.7255, 0.4514], ["Si", 0.1308, 0.3674, 0.4057], ["Si", 0.3739, 0.1224, 0.401], ["Si", 0.1241, 0.8813, 0.4074], ["Si", 0.3785, 0.6165, 0.4155], ["Si", 0.6291, 0.3719, 0.4075], ["Si", 0.8824, 0.1264, 0.4066], ["Si", 0.6305, 0.8724, 0.409], ["Si", 0.8771, 0.6203, 0.404], ["Si", 0.0021, 0.2506, 0.3594], ["Si", 0.2464, 0.9992, 0.3584], ["Si", 0.0011, 0.7518, 0.3611], ["Si", 0.2538, 0.5016, 0.363], ["Si", 0.5022, 0.2517, 0.3602], ["Si", 0.7515, 0.9991, 0.3621], ["Si", 0.4998, 0.7464, 0.3637], ["Si", 0.7491, 0.4975, 0.3596], ["Si", 0.125, 0.125, 0.3149], ["Si", 0.375, 0.375, 0.3149], ["Si", 0.125, 0.625, 0.3149], ["Si", 0.375, 0.875, 0.3149], ["Si", 0.625, 0.125, 0.3149], ["Si", 0.875, 0.375, 0.3149], ["Si", 0.625, 0.625, 0.3149], ["Si", 0.875, 0.875, 0.3149], ["Si", 0.0, 0.0, 0.2699], ["Si", 0.25, 0.25, 0.2699], ["Si", 0.0, 0.5, 0.2699], ["Si", 0.25, 0.75, 0.2699], ["Si", 0.5, 0.0, 0.2699], ["Si", 0.75, 0.25, 0.2699], ["Si", 0.5, 0.5, 0.2699], ["Si", 0.75, 0.75, 0.2699], ["Si", 0.125, 0.375, 0.2249], ["Si", 0.375, 0.125, 0.2249], ["Si", 0.125, 0.875, 0.2249], ["Si", 0.375, 0.625, 0.2249], ["Si", 0.625, 0.375, 0.2249], ["Si", 0.875, 0.125, 0.2249], ["Si", 0.625, 0.875, 0.2249], ["Si", 0.875, 0.625, 0.2249], ["Si", 0.0, 0.25, 0.1799], ["Si", 0.25, 0.0, 0.1799], ["Si", 0.0, 0.75, 0.1799], ["Si", 0.25, 0.5, 0.1799], ["Si", 0.5, 0.25, 0.1799], ["Si", 0.75, 0.0, 0.1799], ["Si", 0.5, 0.75, 0.1799], ["Si", 0.75, 0.5, 0.1799], ["Si", 0.125, 0.125, 0.135], ["Si", 0.375, 0.375, 0.135], ["Si", 0.125, 0.625, 0.135], ["Si", 0.375, 0.875, 0.135], ["Si", 0.625, 0.125, 0.135], ["Si", 0.875, 0.375, 0.135], ["Si", 0.625, 0.625, 0.135], ["Si", 0.875, 0.875, 0.135], ["Si", 0.0056, 0.9949, 0.0899], ["Si", 0.2485, 0.2516, 0.0872], ["Si", 0.9997, 0.5024, 0.0882], ["Si", 0.2493, 0.7515, 0.0874], ["Si", 0.4971, 0.0041, 0.087], ["Si", 0.7464, 0.2482, 0.0921], ["Si", 0.499, 0.5057, 0.0904], ["Si", 0.7466, 0.7503, 0.0882], ["Si", 0.1269, 0.3819, 0.0404], ["Si", 0.3692, 0.1266, 0.0391], ["Si", 0.1217, 0.8713, 0.0395], ["Si", 0.384, 0.634, 0.0415], ["Si", 0.6206, 0.3737, 0.0492], ["Si", 0.8744, 0.1215, 0.0498], ["Si", 0.6265, 0.8811, 0.0408], ["Si", 0.8687, 0.6224, 0.043], ["Si", 0.9669, 0.2677, 0.0056], ["Si", 0.255, 0.9865, 0.9921], ["Si", 0.9765, 0.7564, 0.9961], ["Si", 0.2835, 0.4879, 0.9976], ["Si", 0.4869, 0.2751, 0.0], ["Si", 0.7856, 0.9805, 1.0], ["Si", 0.4786, 0.7889, 0.9932], ["Si", 0.7578, 0.4731, 0.0022], ["O", 0.9319, 0.3273, 0.7013], ["O", 0.0071, 0.8661, 0.8508], ["O", 0.3671, 0.8192, 0.8001], ["Sc", 0.4052, 0.7283, 0.5873], ["O", 0.979, 0.3281, 0.7959], ["Sc", 0.9514, 0.3868, 0.8614], ["O", 0.9802, 0.59, 0.7362], ["O", 0.8922, 0.8292, 0.759], ["Sc", 0.5443, 0.7354, 0.7038], ["O", 0.4272, 0.1251, 0.7856], ["Sc", 0.6779, 0.9014, 0.6096], ["O", 0.4752, 0.6432, 0.6392], ["O", 0.2302, 0.7575, 0.8966], ["O", 0.2413, 0.8176, 0.599], ["O", 0.5208, 0.2653, 0.8567], ["O", 0.5487, 0.444, 0.509], ["O", 0.0533, 0.3303, 0.63], ["Sc", 0.8481, 0.1683, 0.912], ["O", 0.7051, 0.8309, 0.8495], ["Sc", 0.1833, 0.5837, 0.5262], ["Sc", 0.8324, 0.0903, 0.5437], ["Sc", 0.031, 0.4799, 0.6814], ["Sc", 0.101, 0.1711, 0.8093], ["Sc", 0.6318, 0.0229, 0.7085], ["O", 0.2245, 0.325, 0.8066], ["O", 0.2621, 0.556, 0.9493], ["O", 0.379, 0.6408, 0.7178], ["O", 0.499, 0.905, 0.7311], ["Er", 0.6019, 0.4722, 0.7489], ["Sc", 0.9789, 0.9751, 0.6288], ["O", 0.9764, 0.0084, 0.5037], ["Sc", 0.6198, 0.3814, 0.9144], ["O", 0.0512, 0.6042, 0.5719], ["O", 0.3722, 0.3778, 0.6161], ["O", 0.8512, 0.2598, 0.5744], ["Sc", 0.7348, 0.5627, 0.6288], ["O", 0.8784, 0.8688, 0.984], ["O", 0.683, 0.0251, 0.777], ["O", 0.7369, 0.7317, 0.5962], ["O", 0.0754, 0.0835, 0.5884], ["O", 0.0247, 0.5547, 0.84], ["Sc", 0.1395, 0.2394, 0.92], ["O", 0.3064, 0.5715, 0.8521], ["O", 0.5211, 0.7635, 0.9409], ["O", 0.1816, 0.6031, 0.6628], ["O", 0.7491, 0.039, 0.9513], ["O", 0.5666, 0.6718, 0.7705], ["Sc", 0.5043, 0.0716, 0.5505], ["Sc", 0.1165, 0.5989, 0.9056], ["O", 0.949, 0.0854, 0.7775], ["O", 0.0124, 0.1934, 0.8724], ["O", 0.438, 0.442, 0.7875], ["O", 0.8774, 0.3737, 0.465], ["O", 0.7923, 0.3303, 0.8893], ["Sc", 0.3734, 0.6332, 0.7912], ["O", 0.5354, 0.2532, 0.5695], ["O", 0.1877, 0.38, 0.5533], ["O", 0.5083, 0.9901, 0.8616], ["Sc", 0.2036, 0.2287, 0.5963], ["O", 0.2785, 0.8951, 0.6959], ["O", 0.152, 0.1259, 0.4704], ["Sc", 0.1141, 0.2217, 0.6923], ["Er", 0.0326, 0.7242, 0.7996], ["O", 0.0763, 0.4113, 0.9093], ["Er", 0.3469, 0.2859, 0.751], ["O", 0.3303, 0.3023, 0.4884], ["O", 0.201, 0.0276, 0.9427], ["O", 0.1977, 0.76, 0.5012], ["O", 0.6891, 0.5048, 0.9567], ["Sc", 0.1109, 0.4575, 0.7812], ["O", 0.678, 0.0029, 0.553], ["O", 0.5639, 0.2481, 0.9553], ["O", 0.2962, 0.2543, 0.8892], ["Sc", 0.8641, 0.7096, 0.705], ["Sc", 0.5225, 0.2823, 0.6399], ["Er", 0.8433, 0.9498, 0.82], ["Sc", 0.3897, 0.3896, 0.5444], ["O", 0.7441, 0.1736, 0.6976], ["O", 0.8066, 0.5112, 0.5638], ["O", 0.9919, 0.191, 0.9598], ["O", 0.3739, 0.8813, 0.4662], ["O", 0.0097, 0.8263, 0.6756], ["O", 0.8181, 0.7614, 0.4959], ["Sc", 0.3869, 0.6443, 0.9085], ["Sc", 0.847, 0.2269, 0.6468], ["O", 0.377, 0.3741, 0.9863], ["O", 0.9131, 0.5972, 0.6488], ["O", 0.7381, 0.2185, 0.501], ["O", 0.3139, 0.0761, 0.5712], ["O", 0.0202, 0.6915, 0.9505], ["Sc", 0.3078, 0.9627, 0.7617], ["Sc", 0.8483, 0.2362, 0.7508], ["O", 0.257, 0.17, 0.6565], ["O", 0.475, 0.3831, 0.6994], ["O", 0.1405, 0.8606, 0.762], ["O", 0.2193, 0.0376, 0.8373], ["Er", 0.1535, 0.947, 0.5447], ["O", 0.519, 0.099, 0.6575], ["Sc", 0.8721, 0.6945, 0.5519], ["O", 0.3557, 0.5815, 0.5497], ["Er", 0.5597, 0.8663, 0.8009], ["O", 0.8198, 0.0453, 0.6158], ["O", 0.9889, 0.0887, 0.6817], ["O", 0.4913, 0.8945, 0.5957], ["Er", 0.6379, 0.9195, 0.9058], ["O", 0.6961, 0.6061, 0.6963], ["O", 0.3677, 0.8881, 0.9835], ["Sc", 0.157, 0.9152, 0.8852], ["Sc", 0.2131, 0.73, 0.7146], ["Sc", 0.0847, 0.7197, 0.6213], ["O", 0.4906, 0.4968, 0.8951], ["O", 0.6909, 0.8657, 0.6783], ["Sc", 0.6925, 0.3517, 0.5519], ["O", 0.1863, 0.1277, 0.7467], ["O", 0.8622, 0.3669, 0.9905], ["O", 0.5087, 0.0654, 0.4881], ["O", 0.1812, 0.3901, 0.7182], ["Er", 0.9899, 0.4084, 0.5639], ["Sc", 0.3828, 0.1212, 0.8539], ["Sc", 0.6333, 0.1719, 0.819], ["O", 0.0356, 0.5192, 0.4937], ["O", 0.9915, 0.8409, 0.5798], ["Er", 0.3515, 0.995, 0.6403], ["O", 0.1943, 0.6248, 0.7724], ["Sc", 0.3776, 0.3987, 0.8541], ["Sc", 0.0157, 0.9601, 0.7314], ["O", 0.7558, 0.0837, 0.8631], ["Sc", 0.3579, 0.5121, 0.6656], ["O", 0.6345, 0.6292, 0.4663], ["O", 0.6985, 0.3128, 0.779], ["O", 0.6861, 0.3751, 0.6275]]}, "definitions": "The barrier for holes is the channel's valence edge less the insulator's, and that for electrons is the insulator's conduction edge less the channel's. By our own rule, the glass's valence edge passes over one filled level for every 20 anions, which in oxides usually puts it 0.2 to 0.7 eV under the highest, and with nitrogen can put it further. Its conduction edge passes over up to as many empty levels that are spread over fewer than ten atoms.", "run_times": ["r²SCAN and HSE06 on the channel's crystal in our DFT code (8 atoms): 26 s on 16 vCPUs (Intel Xeon).", "melt, quench and vibrations of the glass with PET-MAD, 6 runs (100 atoms): 1,855 to 2,934 s each on 4 vCPUs (AMD EPYC).", "r²SCAN relaxation of the glass in our DFT code, 6 runs (100 atoms): 151 to 517 s each on 16 vCPUs (AMD EPYC, Intel Xeon).", "levels of the glass in our DFT code, once with HSE06 and twice with dielectric-dependent PBE0, 6 runs (100 atoms): 275 to 512 s each on 16 vCPUs (AMD EPYC, Intel Xeon).", "melt and quench of the insulator on the channel with PET-MAD, 10 runs (219 atoms): 713 to 1,562 s each on 16 vCPUs (AMD EPYC, Intel Xeon).", "r²SCAN relaxation of the stack in our DFT code, 10 runs (219 atoms): 120 to 293 s each on 16 vCPUs (AMD EPYC, Intel Xeon)."]}